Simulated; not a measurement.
{"material": "amorphous Si₀.₇Sr₀.₃O₁.₇ on InAs", "family": "amorphous insulators on silicon, germanium and other cubic channels", "design": {"channel": "InAs", "host": "Si", "guest": "Sr", "share": 0.3, "nitrogen": 0}, "what": "one cell of amorphous Si₀.₇Sr₀.₃O₁.₇", "formula": "Sr12O68Si28", "method": "Quenched from the melt with the learned potential PET-MAD, which also gave the vibrations, and relaxed with its cell in r²SCAN (our DFT code). The gap with vibrations is from one snapshot, so its difference from the gap at rest is noisy. A gap is at Γ. It passes over one filled level for every 20 anions, and up to as many empty ones that are spread over fewer than ten atoms. The optical permittivity is from r²SCAN in VASP.", "check_against_measurements": {"summary": "This method failed its check, against internal photoemission from one group on 12 channels and photoemission from seven groups on silicon. Between channels, a change in the insulator's conduction edge over the channel's valence edge was 0.68 eV off (root mean square), where 0.5 was allowed and predicting no change gives 0.70. A change of insulator was 0.69 eV off for electrons, against 0.64, and 0.87 for holes, against 0.92. Without silica, both were about twice as far off as predicting no change. Against internal photoemission, the conduction edges of insulators other than silica lay 0.5 eV too low on silicon, on average, and 0.5 eV too high on germanium. Barriers for holes were 0.7 eV too high on average, and Al₂O₃'s and HfO₂'s on silicon 0.9 to 2.3 eV too high. Nine of the alloy channels weren't compared, SiGe among them. The channel's gap, which the barrier for electrons subtracts, is unchecked, as are the density, the permittivity and the bonds.", "properties": {}}, "caveats": ["By our own rule, a cell is partly crystallised if its cations' strongest Bragg peak is over half a perfect crystal's. Glassy ones have 0.15 to 0.4 of it, and some lie between.", "The hybrid's gaps of these glasses can miss those of real films by about 2 eV either way. Silica's is 9.9 eV against a measured 8.9 (Afanas'ev and Stesmans, 2000)."], "quench_ps": 13.8, "partly_crystallised": false, "density_g_cm3": 2.971, "optical_permittivity_zz": 2.406, "gap_ev": {"r2scan": 4.726, "hse06": 5.788, "dielectric_dependent_pbe0": 8.155, "dielectric_dependent_pbe0_with_vibrations": 7.553}, "cations": {"Si": {"anions_around": 4.036, "median_bond_angstrom": 1.634}, "Sr": {"anions_around": 5.833, "median_bond_angstrom": 2.545}}, "largest_force_left_ev_angstrom": 0.039, "structure_from_learned_potential": {"lattice_angstrom": [[11.802, 0.0, 0.0], [0.0, 11.802, 0.0], [0.0, 0.0, 11.802]], "sites_fractional": [["Sr", 0.5108, 0.3647, 0.2608], ["Si", 0.6692, 0.0617, 0.3365], ["Sr", 0.1664, 0.583, 0.6852], ["O", 0.9139, 0.0082, 0.9246], ["Si", 0.1341, 0.0996, 0.6668], ["O", 0.3525, 0.0183, 0.3555], ["Si", 0.6006, 0.2573, 0.4821], ["Sr", 0.931, 0.1954, 0.8544], ["O", 0.5814, 0.1329, 0.8275], ["O", 0.0159, 0.8923, 0.0809], ["O", 0.635, 0.1232, 0.4549], ["Si", 0.5992, 0.7647, 0.4527], ["O", 0.4451, 0.9879, 0.72], ["O", 0.3723, 0.1993, 0.7934], ["O", 0.6029, 0.6566, 0.5394], ["O", 0.6591, 0.494, 0.6912], ["Sr", 0.0912, 0.7229, 0.9526], ["O", 0.9336, 0.6075, 0.0408], ["Si", 0.1904, 0.3813, 0.1989], ["Si", 0.1265, 0.4615, 0.4329], ["Si", 0.3503, 0.5526, 0.4879], ["Si", 0.8313, 0.8544, 0.3955], ["O", 0.7732, 0.9798, 0.3645], ["O", 0.7876, 0.6802, 0.658], ["Sr", 0.3939, 0.8166, 0.8475], ["O", 0.0779, 0.5708, 0.4919], ["O", 0.0183, 0.3479, 0.9559], ["Si", 0.2546, 0.2321, 0.8553], ["Si", 0.043, 0.1614, 0.2526], ["O", 0.0601, 0.1546, 0.3891], ["O", 0.1285, 0.4659, 0.2937], ["O", 0.4522, 0.5202, 0.3923], ["O", 0.2201, 0.9851, 0.0447], ["O", 0.5691, 0.7822, 0.9656], ["O", 0.1928, 0.8351, 0.2011], ["Sr", 0.2858, 0.2157, 0.4216], ["O", 0.718, 0.7735, 0.3802], ["Si", 0.8895, 0.9333, 0.0299], ["O", 0.8702, 0.2412, 0.4616], ["Si", 0.7997, 0.138, 0.1411], ["Si", 0.6603, 0.6289, 0.6612], ["O", 0.1912, 0.7841, 0.7753], ["O", 0.9842, 0.7789, 0.7031], ["O", 0.931, 0.8231, 0.3144], ["O", 0.9153, 0.1699, 0.2098], ["Si", 0.1286, 0.4261, 0.9444], ["Si", 0.4556, 0.0878, 0.8129], ["O", 0.3187, 0.6644, 0.4086], ["O", 0.0885, 0.9782, 0.7095], ["O", 0.1027, 0.2714, 0.1996], ["O", 0.5815, 0.6818, 0.7656], ["Si", 0.6175, 0.675, 0.8997], ["O", 0.1608, 0.8255, 0.5594], ["O", 0.1782, 0.4425, 0.0763], ["O", 0.5155, 0.7385, 0.3435], ["O", 0.5628, 0.9939, 0.2754], ["O", 0.2286, 0.3643, 0.8641], ["O", 0.3964, 0.0922, 0.147], ["O", 0.6785, 0.3368, 0.3987], ["O", 0.1048, 0.0454, 0.2187], ["O", 0.7881, 0.326, 0.7683], ["Si", 0.8521, 0.8044, 0.6597], ["O", 0.8248, 0.81, 0.0325], ["O", 0.2668, 0.1897, 0.9869], ["Si", 0.0018, 0.2276, 0.491], ["Si", 0.6126, 0.542, 0.0987], ["Si", 0.3236, 0.0738, 0.031], ["O", 0.6516, 0.4126, 0.1043], ["O", 0.2882, 0.7629, 0.0113], ["O", 0.5262, 0.5713, 0.2014], ["O", 0.1507, 0.1699, 0.788], ["O", 0.6425, 0.2828, 0.6102], ["O", 0.7896, 0.2192, 0.0343], ["Si", 0.312, 0.7826, 0.141], ["Sr", 0.6503, 0.0147, 0.6529], ["Si", 0.1078, 0.8438, 0.683], ["Sr", 0.351, 0.9186, 0.5365], ["O", 0.3583, 0.5812, 0.6176], ["O", 0.3435, 0.6672, 0.204], ["O", 0.2385, 0.0981, 0.5836], ["O", 0.8674, 0.8503, 0.5281], ["O", 0.7545, 0.6518, 0.901], ["O", 0.0737, 0.3442, 0.4861], ["O", 0.5659, 0.5612, 0.9671], ["O", 0.3105, 0.339, 0.2401], ["O", 0.4118, 0.8768, 0.1741], ["Si", 0.4312, 0.6336, 0.3073], ["Si", 0.7333, 0.3814, 0.6582], ["Si", 0.8135, 0.3662, 0.4261], ["Sr", 0.6438, 0.3103, 0.9146], ["O", 0.4047, 0.0248, 0.9309], ["O", 0.1178, 0.544, 0.8791], ["O", 0.2599, 0.4444, 0.4735], ["O", 0.0222, 0.1668, 0.6125], ["O", 0.7206, 0.6321, 0.1155], ["O", 0.8121, 0.4241, 0.553], ["Si", 0.425, 0.9967, 0.2459], ["Si", 0.8193, 0.6717, 0.0213], ["O", 0.6992, 0.1538, 0.2371], ["O", 0.7823, 0.8947, 0.7276], ["Si", 0.1292, 0.9412, 0.1375], ["Sr", 0.899, 0.4117, 0.125], ["Sr", 0.1022, 0.7409, 0.3833], ["Sr", 0.6366, 0.8225, 0.1631], ["O", 0.8731, 0.424, 0.3238], ["O", 0.8034, 0.0005, 0.1188], ["O", 0.5609, 0.8765, 0.5173], ["O", 0.4734, 0.2716, 0.4463]]}, "structure_after_r2scan": {"lattice_angstrom": [[11.808, -0.087, -0.045], [-0.087, 11.993, 0.115], [-0.045, 0.115, 11.548]], "sites_fractional": [["Sr", 0.5211, 0.3719, 0.2696], ["Si", 0.6768, 0.0601, 0.3461], ["Sr", 0.1708, 0.5682, 0.6863], ["O", 0.8966, 0.0156, 0.9148], ["Si", 0.1312, 0.0877, 0.6759], ["O", 0.3558, 0.031, 0.355], ["Si", 0.6073, 0.2515, 0.4905], ["Sr", 0.9292, 0.2045, 0.8587], ["O", 0.5754, 0.1279, 0.8326], ["O", 0.0208, 0.9001, 0.0619], ["O", 0.6413, 0.1196, 0.4663], ["Si", 0.5904, 0.7647, 0.4483], ["O", 0.4386, 0.9909, 0.7172], ["O", 0.37, 0.2021, 0.7841], ["O", 0.6049, 0.6541, 0.5306], ["O", 0.6536, 0.4921, 0.6881], ["Sr", 0.0851, 0.7275, 0.9402], ["O", 0.9302, 0.6238, 0.0469], ["Si", 0.2028, 0.3591, 0.1997], ["Si", 0.125, 0.4471, 0.4345], ["Si", 0.3441, 0.5493, 0.4778], ["Si", 0.8278, 0.8482, 0.3828], ["O", 0.7787, 0.9783, 0.3793], ["O", 0.7916, 0.6669, 0.6539], ["Sr", 0.3886, 0.8206, 0.8419], ["O", 0.0794, 0.5596, 0.4832], ["O", 0.0156, 0.3558, 0.9623], ["Si", 0.2547, 0.2327, 0.8513], ["Si", 0.0493, 0.1542, 0.259], ["O", 0.0655, 0.1602, 0.3982], ["O", 0.1229, 0.4253, 0.2944], ["O", 0.4517, 0.5238, 0.3897], ["O", 0.2165, 0.0137, 0.0729], ["O", 0.5663, 0.79, 0.954], ["O", 0.1882, 0.8386, 0.2069], ["Sr", 0.2913, 0.2175, 0.4298], ["O", 0.7059, 0.7806, 0.3698], ["Si", 0.8892, 0.9425, 0.0275], ["O", 0.8735, 0.2408, 0.4687], ["Si", 0.8108, 0.1459, 0.1492], ["Si", 0.6607, 0.6245, 0.6551], ["O", 0.1982, 0.7702, 0.7595], ["O", 0.9888, 0.7667, 0.699], ["O", 0.915, 0.8196, 0.2871], ["O", 0.9271, 0.1924, 0.2119], ["Si", 0.1321, 0.4239, 0.9466], ["Si", 0.448, 0.0894, 0.8104], ["O", 0.3019, 0.6468, 0.3835], ["O", 0.0939, 0.963, 0.7162], ["O", 0.1423, 0.2331, 0.197], ["O", 0.585, 0.6839, 0.756], ["Si", 0.6182, 0.6841, 0.8933], ["O", 0.1546, 0.8313, 0.5433], ["O", 0.1928, 0.4242, 0.0763], ["O", 0.5025, 0.7393, 0.3405], ["O", 0.5682, 0.9972, 0.281], ["O", 0.2165, 0.3608, 0.8493], ["O", 0.4152, 0.1035, 0.1436], ["O", 0.6849, 0.3318, 0.4048], ["O", 0.0705, 0.0244, 0.2383], ["O", 0.7847, 0.3353, 0.7842], ["Si", 0.8586, 0.788, 0.6465], ["O", 0.818, 0.8235, 0.0369], ["O", 0.2811, 0.2048, 0.9878], ["Si", 0.0036, 0.2235, 0.5029], ["Si", 0.6113, 0.55, 0.0958], ["Si", 0.3259, 0.0865, 0.0365], ["O", 0.656, 0.4247, 0.1033], ["O", 0.2734, 0.7958, 0.0064], ["O", 0.5207, 0.5722, 0.1966], ["O", 0.1511, 0.156, 0.7992], ["O", 0.6468, 0.2802, 0.6209], ["O", 0.79, 0.2253, 0.0396], ["Si", 0.3068, 0.7991, 0.1389], ["Sr", 0.648, 0.0012, 0.6626], ["Si", 0.1105, 0.8345, 0.6734], ["Sr", 0.3453, 0.9229, 0.5327], ["O", 0.354, 0.5884, 0.6065], ["O", 0.3506, 0.6805, 0.1821], ["O", 0.2328, 0.094, 0.5884], ["O", 0.8841, 0.8175, 0.5086], ["O", 0.7554, 0.6675, 0.9013], ["O", 0.074, 0.3398, 0.511], ["O", 0.5655, 0.5722, 0.9624], ["O", 0.3264, 0.3395, 0.2471], ["O", 0.4074, 0.8912, 0.1758], ["Si", 0.424, 0.633, 0.2956], ["Si", 0.732, 0.3832, 0.6666], ["Si", 0.8191, 0.3648, 0.4334], ["Sr", 0.6363, 0.3013, 0.9231], ["O", 0.3891, 0.0282, 0.9287], ["O", 0.1282, 0.5461, 0.8903], ["O", 0.2599, 0.4363, 0.4744], ["O", 0.0167, 0.1533, 0.6241], ["O", 0.7151, 0.6435, 0.1184], ["O", 0.8166, 0.421, 0.5619], ["Si", 0.4314, 0.0078, 0.2471], ["Si", 0.8163, 0.6872, 0.0267], ["O", 0.7121, 0.1534, 0.248], ["O", 0.79, 0.8822, 0.7042], ["Si", 0.1219, 0.9439, 0.1446], ["Sr", 0.8901, 0.4225, 0.1247], ["Sr", 0.0797, 0.7346, 0.3795], ["Sr", 0.6246, 0.8284, 0.1577], ["O", 0.8767, 0.4279, 0.3301], ["O", 0.8231, 0.0123, 0.1284], ["O", 0.5536, 0.8707, 0.5189], ["O", 0.4807, 0.2668, 0.453]]}, "run_times": ["r²SCAN and HSE06 on the channel's crystal in our DFT code (8 atoms): 52 s on 16 vCPUs (AMD EPYC).", "melt, quench and vibrations of the glass with PET-MAD, 6 runs (108 atoms): 1,005 to 2,732 s each on 4 vCPUs (AMD EPYC, Intel Xeon).", "r²SCAN relaxation of the glass in our DFT code, 6 runs (108 atoms): 101 to 425 s each on 16 vCPUs (AMD EPYC, Intel Xeon).", "levels of the glass in our DFT code, once with HSE06 and twice with dielectric-dependent PBE0, 6 runs (108 atoms): 180 to 678 s each on 16 vCPUs (AMD EPYC, Intel Xeon).", "melt and quench of the insulator on the channel with PET-MAD, 10 runs (262 atoms): 1,154 to 1,690 s each on 16 vCPUs (AMD EPYC).", "r²SCAN relaxation of the stack in our DFT code, 10 runs (262 atoms): 477 to 724 s each on 16 vCPUs (Intel Xeon)."]}